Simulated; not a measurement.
{"formula": "BeZnSi2As4", "space_group": "I-4", "property": "band gap", "method": {"name": "HSE06, without phonons or spin–orbit coupling, but for the values that name the coupling", "program": "dft", "known_error": "In our tests on 150 semiconductors to which it gave 1 to 4 eV, HSE06 missed the measured gap by 0.3 eV on average, and was up to about 1 eV too narrow in ionic ones."}, "notes": ["The change that spin–orbit coupling makes to the gap is from HSE06 made self-consistent with it.", "In our tests on 16 gaps under 4 eV, HSE06 with the coupling was 0.2 eV narrower than measured on average, and it can be 1 eV narrower in an ionic crystal."], "values": {"band_gap_eV": 1.76, "gap_type": "direct", "valence_top_at": "Γ", "conduction_bottom_at": "Γ", "least_direct_gap_eV": 1.76, "band_gap_with_spin_orbit_eV": 1.65, "least_direct_gap_with_spin_orbit_eV": 1.65}, "structure": {"cell": {"a": 5.464, "c": 10.812}, "sites": [["Be", "2a", 0, 0, 0], ["Zn", "2c", 0, 0.5, 0.25], ["Si", "2b", 0, 0, 0.5], ["Si", "2d", 0, 0.5, 0.75], ["As", "8g", 0.2373, 0.248, 0.8802]], "relaxed_in": "r²SCAN", "starting_structure": "a calculated one from the Open Quantum Materials Database"}, "ground_state": {"method": "r²SCAN", "program": "dft", "energy_above_hull_meV_per_atom": 10, "band_gap_eV": 1.42, "magnetic_order": "none"}, "run_times": {"this_property": ["HSE06 single point with band energies (8 atoms, 5×5×5 k-mesh, bands at 4 k-points): 67 s on 16 vCPUs (AMD EPYC).", "r²SCAN+SOC single point with band energies (8 atoms, 36 k-points, with a search for the band edges): 59 s on 16 vCPUs (Intel Xeon).", "HSE06+SOC single point with band energies (8 atoms, 5×5×5 k-mesh, bands at 1 k-point): 5.2 min on 16 vCPUs (AMD EPYC).", "Together these used 1.9 vCPU-hours."]}}